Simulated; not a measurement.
{"formula": "K2SrBe2Cl8", "space_group": "R-3m", "property": "effective masses", "method": {"name": "r²SCAN without spin–orbit coupling or phonons, as the bare bands' conductivity masses, averaged over each edge's carriers at 300 K", "program": "The DFT code and BoltzTraP2 26.3.1", "known_error": "We have no test on bands as narrow as its holes', whose masses depend strongly on the functional, and whose real carriers often hop as small polarons, while in our tests the electrons' masses of 12 semiconductors were 8% off HSE06's."}, "notes": ["A carrier's mass is the harmonic mean over directions.", "The distance to the next band is the least at one k-point, among the states within 0.1 eV of the edge.", "Spin–orbit coupling splits a degenerate valence top, and can make the holes' density-of-states mass lighter.", "Coordinates of k are in the reciprocal axes of the conventional cell.", "The remaining notes are on the crystal's structure and ground state.", "The gap of a halide in r²SCAN is typically 25 to 35% too narrow, by our tests."], "values": {"electron_mass_mₑ": 0.56, "electron_masses_by_direction_mₑ": {"in the ab plane": 0.52, "along c": 0.65}, "electron_density_of_states_mass_mₑ": 0.55, "effective_density_of_conduction_states_at_300_K_per_cm3": 1e+19, "conduction_bottom_at": "Γ", "distance_to_the_next_conduction_band_eV": 1.05, "hole_mass_mₑ": 4.2, "hole_masses_by_direction_mₑ": {"in the ab plane": 3.5, "along c": 7.0}, "hole_density_of_states_mass_mₑ": 6.3, "effective_density_of_valence_states_at_300_K_per_cm3": 4e+20, "valence_top_at": "zone-boundary point k = (0, 0, 1.5)", "distance_to_the_next_valence_band_eV": 0.0}, "structure": {"cell": {"a": 6.676, "c": 24.791}, "sites": [["K", "6c", 0, 0, 0.2015], ["Sr", "3a", 0, 0, 0], ["Be", "6c", 0, 0, 0.4015], ["Cl", "6c", 0, 0, 0.3212], ["Cl", "18h", 0.1649, 0.8351, 0.5709]], "relaxed_in": "r²SCAN", "starting_structure": "a calculated one from the Open Quantum Materials Database"}, "ground_state": {"method": "r²SCAN", "program": "dft", "energy_above_hull_meV_per_atom": 19, "magnetic_order": "none"}, "notes_on_the_results": {"notes": ["Two bands meet at the valence top, to within 5 meV."]}, "run_times": {"this_property": ["r²SCAN single point with band energies (13 atoms, 36 k-points, bands at 28 k-points): 22 s on 4 vCPUs (Intel Xeon).", "r²SCAN single point with band energies, 4 runs (13 atoms, 36 k-points): from 8 s (bands at 85 k-points) to 12 s (bands at 320 k-points) on 16 vCPUs (Intel Xeon), summing to 41 s.", "BoltzTraP2, band interpolation and Boltzmann transport (13 atoms, 9 bands, 237 irreducible k-points): 4 s on 4 vCPUs (AMD EPYC).", "Together these used 13 vCPU-minutes."]}}